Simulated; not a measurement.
{"formula": "Rb2Tl3Br5", "space_group": "C2/m", "property": "effective masses", "method": {"name": "r²SCAN+rVV10 without spin–orbit coupling or phonons, as the bare bands' conductivity masses, averaged over each edge's carriers at 300 K", "program": "The DFT code and BoltzTraP2 26.3.1", "known_error": "Without spin–orbit coupling, masses in compounds of Tl, Pb, Bi, Po or At can be far off, and in our tests on two lead chalcogenides were about four times the measured ones or more."}, "notes": ["A carrier's mass is the harmonic mean over directions.", "The distance to the next band is the least at one k-point, among the states within 0.1 eV of the edge.", "Spin–orbit coupling on its heavy atoms can change the masses markedly.", "Coordinates of k are in the reciprocal axes of the conventional cell.", "The remaining notes are on the crystal's structure and ground state.", "Without spin–orbit coupling, the gap in r²SCAN+rVV10 of a halide of Tl or Pb is typically about 10% too narrow.", "With spin–orbit coupling a gap in r²SCAN+rVV10 is usually too narrow, so it needn't be nearer the real one than the gap without."], "structure": {"cell": {"a": 17.311, "b": 4.462, "c": 12.097, "beta": 126.74}, "sites": [["Rb", "4i", 0.1652, 0, 0.7649], ["Tl", "2a", 0, 0, 0], ["Tl", "4i", 0.3885, 0, 0.634], ["Br", "2d", 0, 0.5, 0.5], ["Br", "4i", 0.2133, 0, 0.3025], ["Br", "4i", 0.3947, 0, 0.0761]], "relaxed_in": "r²SCAN+rVV10", "starting_structure": "a calculated one from the Alexandria database"}, "values": {"electron_mass_mₑ": 1.1, "electron_masses_by_direction_mₑ": {"along b": 0.58, "at 2° from c": 1.0, "at 2° from the normal to the bc plane": 7.5}, "electron_density_of_states_mass_mₑ": 1.9, "effective_density_of_conduction_states_at_300_K_per_cm3": 6.6e+19, "conduction_bottom_at": "zone-boundary point k = (0.5, 0.5, 0)", "distance_to_the_next_conduction_band_eV": 0.3, "hole_mass_mₑ": 2.1, "hole_masses_by_direction_mₑ": {"at 22° from [101]": 1.3, "at 2° from [10−1]": 2.7, "along b": 3.4}, "hole_density_of_states_mass_mₑ": 3.2, "effective_density_of_valence_states_at_300_K_per_cm3": 1.4e+20, "valence_top_at": "near k = (0, 0.24, 0.5)", "distance_to_the_next_valence_band_eV": 0.02}, "ground_state": {"method": "r²SCAN+rVV10", "program": "dft", "energy_above_hull_meV_per_atom": 51, "magnetic_order": "none"}, "run_times": {"this_property": ["r²SCAN+rVV10 single point with band energies, 5 runs (10 atoms, 30 k-points): from 9 s (bands at 50 k-points) to 38 s (bands at 320 k-points) on 16 vCPUs (Intel Xeon), summing to 1.7 min.", "r²SCAN+rVV10 single point with band energies (10 atoms, 30 k-points, bands at 1 k-point): 13 s on 4 vCPUs (Intel Xeon).", "BoltzTraP2, band interpolation and Boltzmann transport (10 atoms, 4 bands, 538 irreducible k-points): 5 s on 4 vCPUs (AMD EPYC).", "Together these used 28 vCPU-minutes."]}}